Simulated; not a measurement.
{"formula": "TiCuGe2", "space_group": "P4/nmm", "property": "relaxed structure and formation energy", "method": {"name": "r²SCAN", "program": "dft", "known_error": "On alloys and other crystals with few anions or none in our tests, it missed measured formation enthalpies by 0.05 eV per atom and volumes by 1.5% on average."}, "notes": ["A learned potential took the relaxation's first steps, and DFT finished it. No distortion of lower symmetry was looked for, except any that an order of spins or orbitals brings, so the crystal may be unstable against one.", "The hull is built from a list of measured and predicted phases of these elements, in the same method. Most of those were relaxed by a learned potential and then loosely by DFT, which in a few left the potential's cell as it was.", "In our tests the cohesive energies of 22 transition metals missed by 0.4 eV per atom on average, and a compound carries its elements' errors in proportion.", "The states at the Fermi level are averaged over about 0.1 eV.", "A label such as Ge1 counts that element's sites, in the structure's order.", "The formation energy is relative to ω-Ti (lower in r²SCAN than its usual form), fcc Cu and diamond Ge.", "Our list of phases has no other structure of this formula, so none was compared."], "structure": {"origin_choice": 2, "cell": {"a": 3.676, "c": 8.796}, "sites": [["Ti", "2c", 0.25, 0.25, 0.2662], ["Cu", "2a", 0.75, 0.25, 0], ["Ge", "2b", 0.75, 0.25, 0.5], ["Ge", "2c", 0.25, 0.25, 0.8139]], "relaxed_in": "r²SCAN", "before_relaxation": {"source": "a calculated one from the Alexandria database", "space_group": "P4/nmm", "origin_choice": 2, "cell": {"a": 3.711, "c": 8.833}, "sites": [["Ti", "2c", 0.25, 0.25, 0.2662], ["Cu", "2a", 0.75, 0.25, 0], ["Ge", "2b", 0.75, 0.25, 0.5], ["Ge", "2c", 0.25, 0.25, 0.8109]]}}, "values": {"formation_energy_eV_per_atom": -0.341, "energy_above_hull_meV_per_atom": 21, "cohesive_energy_eV_per_atom": 4.43, "band_gap_eV": 0.0, "states_at_fermi_level_per_eV_per_atom": 0.5, "unenhanced_sommerfeld_coefficient_mJ_per_K2_per_mol_of_atoms": 1.18, "density_g_per_cm3": 7.17, "volume_Å3_per_atom": 14.86, "magnetic_order": "none", "dimensions_of_bonding": 3, "is_polar": false, "nearest_neighbours_Å": {"Cu–Ge": 2.46, "Ge–Ge": 2.6, "Ti–Ge": 2.69}, "neighbours": {"Ti": "8 Ge (4 at 2.69 and 4 at 2.76 Å) and 4 Cu at 2.98 Å [distorted cuboctahedron]", "Cu": "4 Ge at 2.46 Å, 4 Cu at 2.60 Å and 4 Ti at 2.98 Å [cuboctahedron]", "Ge1": "4 Ge at 2.60 Å and 4 Ti at 2.76 Å", "Ge2": "4 Cu at 2.46 Å and 4 Ti at 2.69 Å"}, "shortest_distances_of_other_pairs_Å": {"Ti–Ti": 3.68}, "lowest_mixture_of_other_formulas": [{"formula": "TiCuGe", "space_group": "I4/mmm", "share_of_atoms": 0.75, "formation_energy_eV_per_atom": -0.483, "structure_is_by_analogy": true}, {"formula": "Ge", "share_of_atoms": 0.25}], "energy_above_that_mixture_meV_per_atom": 21}, "notes_on_the_results": {"notes": ["The relaxed crystal is itself among the listed phases, one built by analogy with a form of HfCuGe₂.", "No lower state came from starting with parallel or opposed spins."]}, "run_times": {"relaxation_and_ground_state": ["The learned potential PET-MAD, first guess at the structure, which DFT may not use (8 atoms): 18 s on 4 vCPUs (AMD EPYC).", "r²SCAN single point, 9 runs: from 11 s (8 atoms, 256 k-points, light settings) to 76 s (8 atoms, 256 k-points, spin-polarised, light settings) on 4 vCPUs, summing to 4.6 min.", "r²SCAN single point, 2 runs (16 atoms, 128 k-points, spin-polarised, light settings): 23 to 27 s each on 16 vCPUs (Intel Xeon).", "r²SCAN relaxation (8 atoms, 294 k-points, 6 steps): 26 s on 4 vCPUs (AMD EPYC).", "r²SCAN single point with band energies (8 atoms, 384 k-points, bands at 178 k-points): 19 s on 4 vCPUs (AMD EPYC).", "Together these used 36 vCPU-minutes."]}}